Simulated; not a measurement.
{"formula": "Cs2NbBrCl6", "space_group": "P-1", "property": "effective masses", "method": {"name": "r²SCAN+rVV10 without spin–orbit coupling or phonons, as the bare bands' conductivity masses, averaged over each edge's carriers at 300 K", "program": "The DFT code and BoltzTraP2 26.3.1"}, "notes": ["A carrier's mass is the harmonic mean over directions.", "The distance to the next band is the least at one k-point, among the states within 0.1 eV of the edge.", "Values are capped at 50 mₑ. A heavier mass is only rough, and the interpolation's noise can make it far too light.", "Coordinates of k are in the reciprocal axes of the conventional cell."], "caution": "Some of these results are doubtful; see the notes after them.", "structure": {"cell": {"a": 5.933, "b": 7.083, "c": 8.688, "alpha": 74.08, "beta": 73.25, "gamma": 77.12}, "sites": [["Cs", "2i", 0.118, 0.3705, 0.298], ["Nb", "1a", 0, 0, 0], ["Br", "1h", 0.5, 0.5, 0.5], ["Cl", "2i", 0.075, 0.8928, 0.2687], ["Cl", "2i", 0.2762, 0.7251, 0.9156], ["Cl", "2i", 0.2992, 0.1981, 0.9114]], "relaxed_in": "r²SCAN+rVV10", "starting_structure": "a calculated one from the Alexandria database"}, "values": {"electron_mass_mₑ": 4.6, "electron_masses_by_direction_mₑ": {"at 6° from b": 2.9, "at 11° from a": 4.7, "at 8° from the normal to the ab plane": 12}, "electron_density_of_states_mass_mₑ": 5.5, "effective_density_of_conduction_states_at_300_K_per_cm3": 3.3e+20, "conduction_bottom_at": "zone-boundary point k = (0.5, 0, 0.5)", "distance_to_the_next_conduction_band_eV": 0.0, "hole_mass_mₑ": 3.8, "hole_masses_by_direction_mₑ": {"along [11−1]": 1.4, "at 27° from a": 11, "at 14° from [1−1−1]": "over 50"}, "hole_density_of_states_mass_mₑ": 7.9, "effective_density_of_valence_states_at_300_K_per_cm3": 5.6e+20, "valence_top_at": "Γ", "distance_to_the_next_valence_band_eV": 0.14}, "ground_state": {"method": "r²SCAN+rVV10", "program": "dft", "energy_above_hull_meV_per_atom": 57, "magnetic_order": "none"}, "notes_on_the_results": {"notes": ["Holes, whose edge lies at Γ: 1.45 mₑ along [11−1], 11.0 at 27° from a and 210 at 14° from [1−1−1], with a harmonic mean of 3.82. Their density-of-states mass, with all bands and valleys, is 7.92 mₑ. At the edge's own wavevector, the next band lies 0.36 eV lower. Among the states within 0.1 eV of the edge, that vertical distance falls to about 0.14 eV.", "The remaining notes are on the crystal's structure and ground state.", "At its size, the gap in r²SCAN+rVV10 is typically 20 to 40% too narrow, by our tests, and can be under half the real one."], "on_the_method": {"known_error": "We have no test on bands as narrow as its electrons' and holes', whose masses depend strongly on the functional, and whose real carriers often hop as small polarons."}}, "run_times": {"this_property": ["r²SCAN+rVV10 single point with band energies, 5 runs (10 atoms, 72 k-points): from 12 s (bands at 86 k-points) to 29 s (bands at 320 k-points) on 16 vCPUs (Intel Xeon), summing to 98 s.", "BoltzTraP2, band interpolation and Boltzmann transport (10 atoms, 6 bands, 609 irreducible k-points): 6 s on 4 vCPUs (Intel Xeon).", "Together these used 27 vCPU-minutes."]}}